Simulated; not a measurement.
{"formula": "MgTiCo2", "space_group": "Fm-3m", "property": "magnetic ordering temperature, exchange couplings and magnons", "method": {"name": "r²SCAN linear response, with a classical Monte Carlo", "program": "The DFT code and UppASD 6.0.2"}, "notes": ["The spins are turned slightly, with all the electrons free to relax, and the energy is mapped on E = −Σ J e·e over pairs of unit vectors, so a positive J favours parallel spins.", "The Curie–Weiss temperature is much rougher than an ordering temperature, and can have the wrong sign where couplings compete.", "A coupling's neighbours are the number of such pairs that an atom of its first site has, on average.", "The remaining notes are on the crystal's structure and ground state.", "r²SCAN puts the magnetic metals Cr, Fe and Co too low in energy beside many of their compounds, so one that has been made can seem unstable, most of all where that element is among its competing phases.", "r²SCAN can give a metal moments that are too large, or that the real one lacks, and can choose the wrong order."], "caution": "Some of these results are doubtful; see the notes after them.", "structure": {"cell": {"a": 5.955}, "sites": [["Mg", "4a", 0, 0, 0], ["Ti", "4b", 0.5, 0.5, 0.5], ["Co", "8c", 0.25, 0.25, 0.25]], "relaxed_in": "r²SCAN", "starting_structure": "a calculated one from the Alexandria database"}, "values": {"neel_temperature_K": 409, "mean_field_temperature_K": 497, "curie_weiss_temperature_K": -118, "model_keeps_the_order": true, "magnon_bandwidth_meV": 426, "fastest_magnon_speed_km_per_s": 120, "slowest_magnon_speed_km_per_s": 86, "mean_spins_by_hirshfeld_partitioning_μB": {"Co": 1.06}, "chief_couplings": [{"pair": "Co–Co", "distance_Å": 2.98, "neighbours": 4, "spins": "parallel", "J_meV": 14.4}, {"pair": "Co–Co", "distance_Å": 2.98, "neighbours": 2, "spins": "opposed", "J_meV": -1.2}, {"pair": "Co–Co", "distance_Å": 4.21, "neighbours": 12, "spins": "67% opposed", "J_meV": -5.1}, {"pair": "Co–Co", "distance_Å": 5.16, "neighbours": 8, "spins": "opposed", "J_meV": -7.4}, {"pair": "Co–Co", "distance_Å": 5.96, "neighbours": 4, "spins": "parallel", "J_meV": 7.4}, {"pair": "Co–Co", "distance_Å": 5.96, "neighbours": 2, "spins": "parallel", "J_meV": -1.1}, {"pair": "Co–Co", "distance_Å": 7.29, "neighbours": 16, "spins": "opposed", "J_meV": 0.5}, {"pair": "Co–Co", "distance_Å": 7.29, "neighbours": 8, "spins": "parallel", "J_meV": 0.1}, {"pair": "Co–Co", "distance_Å": 8.93, "neighbours": 4, "spins": "parallel", "J_meV": 1.4}, {"pair": "Co–Co", "distance_Å": 8.93, "neighbours": 2, "spins": "opposed", "J_meV": -0.8}, {"pair": "Co–Co", "distance_Å": 8.93, "neighbours": 24, "spins": "33% opposed", "J_meV": 0.0}, {"pair": "Co–Co", "distance_Å": 11.91, "neighbours": 4, "spins": "parallel", "J_meV": 0.8}, {"pair": "Co–Co", "distance_Å": 11.91, "neighbours": 2, "spins": "parallel", "J_meV": -0.1}]}, "ground_state": {"method": "r²SCAN", "program": "dft", "energy_above_hull_meV_per_atom": 86, "magnetic_order": "antiferromagnetic"}, "notes_on_the_results": {"notes": ["In this calculation it is a metal. The spins of Co are given the atoms' own moments, by Hirshfeld's partitioning, since the DFT code's figure for the moment that turns with each is much smaller, or of the other sign. The magnons depend on that choice, and are rough.", "All of one atom's couplings add up to: Co +176 meV. In such a sum each counts as positive where it favours this order. The model fades them out between 12 and 24 Å, and each sum is of the faded ones, though the chief couplings are given whole. Pairs that the crystal's symmetry relates have different couplings in this order, which no Heisenberg model on a rigid lattice would give. One cause may be that the order strains the cell, so that the pairs' lengths differ from those listed by up to 0.14 Å. The couplings are therefore averaged for all but the magnons, and then add up to: Co +129 meV. In the model, parallel spins lie 80 meV per spin above this order, with the structure held.", "In the model this order is stable against every small turn, so no spiral, canting or other order lies lower.", "Moments this small change their size as they turn, which the model leaves out, so the temperatures may be wrong by a factor of two or more.", "The magnons are from linear spin-wave theory without anisotropy. The higher magnons would be broadened by the electrons' spin flips. The model holds these small moments at a fixed size, so its magnons may be far off.", "The response is on a k-mesh of 864 points, with a smearing of 0.1 eV.", "A metal's distant couplings converge slowly. In our test on 142 metals of up to 16 atoms, by the force theorem, a k-mesh 1.5 times as fine, with the couplings faded out by 36 Å, changed the mean-field temperature by a median 1%. It changed those stiffnesses and magnon speeds that we would give as values by a median 3%, and one in ten by over 14%, and it reversed the order's stability against small turns in 9 of the metals.", "The remaining notes are on the crystal's structure and ground state.", "Another structure of this formula, one from Alexandria in space group P4/mmm, lies 51 meV per atom below the crystal.", "In its magnetic order, a distortion strains the crystal by up to 1.6%, which is averaged out in the structure that is given."]}, "run_times": {"this_property": ["r²SCAN single point (8 atoms, 150 k-points, spin-polarised, light settings): 15 s on 4 vCPUs (Intel Xeon).", "r²SCAN single point with exchange couplings (8 atoms, 864 k-points, spin-polarised): 6.8 min on 8 vCPUs (Intel Xeon).", "UppASD, classical Heisenberg Monte Carlo temperature scan with the model's ground state and spin waves (4 spins and 4,352 couplings per cell, supercells of some thousands of spins): 6.6 min on 4 vCPUs (Intel Xeon).", "Together these used 81 vCPU-minutes."]}}